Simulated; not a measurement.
{"formula": "BaGdAuSe2S", "space_group": "Cmcm", "property": "electric field gradients and quadrupole couplings", "method": {"name": "r²SCAN+rVV10", "program": "dft", "known_error": "These runs use the DFT code's usual PAW data, as the ground state did."}, "notes": ["The gradients are for atoms at rest. Vzz is the tensor's principal value of largest size. A coupling is the size of eQVzz/h, for the isotope's tabulated quadrupole moment Q (Stone, IAEA, INDC(NDS)-0833, 2021).", "Spin–orbit coupling is left out, which can move the gradients at and beside Gd and Au. In our tests it moved some heavy elements' by next to nothing, and Bi's in Bi₂Se₃ by over half.", "The gradient at Gd is less sure than the known error says: in our tests on three metals, Gd's was 0.4 to 1.6 times the measured one.", "The gradients are those of the magnetic state, whose order, uneven filling of the orbitals or slight distortion can give a site a gradient or an asymmetry that the structure's symmetry forbids. Where it makes a site's atoms differ, the largest is given. An NQR line leaves out the hyperfine field of that order, which would split it.", "The remaining notes are on the crystal's structure and ground state.", "The gap in r²SCAN+rVV10 is typically 20 to 30% too narrow, by our tests.", "r²SCAN+rVV10 can choose the wrong magnetic order, or give one to a crystal that really has none."], "caution": "Some of these results are doubtful; see the notes after them.", "values": {"sites": {"Ba": {"Vzz_1e21_V_per_m2": -0.37, "asymmetry": 0.64, "isotope": "137Ba", "quadrupole_coupling_size_MHz": 2.13, "highest_NQR_line_MHz": 1.14}, "Gd": {"Vzz_1e21_V_per_m2": 4.88, "asymmetry": 0.71, "isotope": "155Gd", "quadrupole_coupling_size_MHz": 150, "highest_NQR_line_MHz": 81.1}, "Au": {"Vzz_1e21_V_per_m2": -5.52, "asymmetry": 0.58, "Vzz_axis": "along c", "isotope": "197Au", "quadrupole_coupling_size_MHz": 73.1, "highest_NQR_line_MHz": 38.6}, "Se": {"Vzz_1e21_V_per_m2": 18.5, "asymmetry": 0.05}, "S": {"Vzz_1e21_V_per_m2": -6.7, "asymmetry": 0.88, "isotope": "33S", "quadrupole_coupling_size_MHz": 11.2, "highest_NQR_line_MHz": 6.31}}}, "structure": {"cell": {"a": 4.198, "b": 13.956, "c": 10.474}, "sites": [["Ba", "4c", 0, 0.2583, 0.25], ["Gd", "4a", 0, 0, 0], ["Au", "4c", 0, 0.5308, 0.25], ["Se", "8f", 0, 0.3584, 0.551], ["S", "4c", 0, 0.9261, 0.25]], "relaxed_in": "r²SCAN+rVV10", "starting_structure": "a calculated one from the Open Quantum Materials Database"}, "ground_state": {"method": "r²SCAN+rVV10", "program": "dft", "energy_above_hull_meV_per_atom": 13, "magnetic_order": "antiferromagnetic"}, "notes_on_the_results": {"notes": ["By Löwdin's projections in the DFT code, Au's d orbitals hold 9.71 electrons, and dxy + dx²−y² − (dxz + dyz)/2 − dz² is +0.02, with z along the axis of Vzz. These counts move charge from anions to cations, so they compare only between sites with like neighbours, and to about 0.03 electron. A positive imbalance makes Vzz more positive, but uneven p orbitals, which aren't counted, often outweigh it.", "The gradient at Au is less sure than the known error says. Those of linear gold(I) were 11 to 38% too small, and those of square-planar gold(III) up to 1.9 mm/s off, most of all where the measured one is near zero.", "Where the asymmetry is near 1, Vzz's sign and axis say little."]}, "run_times": {"this_property": ["r²SCAN+rVV10 single point with electric field gradients (24 atoms, 72 k-points, spin-polarised): 2.1 min on 16 vCPUs (Intel Xeon).", "r²SCAN+rVV10 single point (24 atoms, 72 k-points, spin-polarised): 2.3 min on 16 vCPUs (Intel Xeon).", "Together these used 70 vCPU-minutes."]}}